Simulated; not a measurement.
{"formula": "Ca2RhSi", "space_group": "R3m", "property": "relaxed structure and formation energy", "method": {"name": "r²SCAN+rVV10", "program": "dft", "known_error": "On layered crystals in our tests, it missed measured formation enthalpies by 0.08 eV per atom and volumes by 1.9% on average. Its competing phases and elements may have used any of our builds. Put on one zero, their energies agreed within 0.13 meV per atom in nine of ten, but about one magnetic run in fifty ended in another state."}, "notes": ["A learned potential took the relaxation's first steps, and DFT finished it. No distortion of lower symmetry was looked for, except any that an order of spins or orbitals brings, so the crystal may be unstable against one.", "The hull is built from a list of measured and predicted phases of these elements, in the same method. Most of those were relaxed by a learned potential and then loosely by DFT, which in a few left the potential's cell as it was.", "In our tests the cohesive energies of 22 transition metals missed by 0.4 eV per atom on average, and a compound carries its elements' errors in proportion.", "The states at the Fermi level are averaged over about 0.1 eV.", "A label such as Ca1 counts that element's sites, in the structure's order.", "The formation energy is relative to fcc Ca, fcc Rh and diamond Si.", "Our list of phases has no other structure of this formula, so none was compared."], "values": {"formation_energy_eV_per_atom": -0.619, "energy_above_hull_meV_per_atom": 75, "cohesive_energy_eV_per_atom": 4.39, "band_gap_eV": 0.0, "states_at_fermi_level_per_eV_per_atom": 0.7, "unenhanced_sommerfeld_coefficient_mJ_per_K2_per_mol_of_atoms": 1.65, "density_g_per_cm3": 3.19, "volume_Å3_per_atom": 27.45, "magnetic_order": "none", "dimensions_of_bonding": 2, "is_polar": true, "nearest_neighbours_Å": {"Rh–Si": 2.36, "Ca–Rh": 3.07, "Ca–Si": 3.07}, "neighbours": {"Ca1": "3 Rh at 3.07 Å and 3 Si at 3.08 Å", "Ca2": "3 Si at 3.07 Å and 3 Rh at 3.08 Å", "Rh": "3 Si at 2.36 Å and 6 Ca (3 at 3.07 and 3 at 3.08 Å)", "Si": "3 Rh at 2.36 Å and 6 Ca (3 at 3.07 and 3 at 3.08 Å)"}, "shortest_distances_of_other_pairs_Å": {"Ca–Ca": 3.95}, "lowest_mixture_of_other_formulas": [{"formula": "Ca3Rh2Si2", "space_group": "Pbcm", "share_of_atoms": 0.795, "formation_energy_eV_per_atom": -0.792, "structure_is_from": "Alexandria"}, {"formula": "Ca5Rh", "space_group": "Pnma", "share_of_atoms": 0.136, "formation_energy_eV_per_atom": -0.195, "structure_is_from": "the Materials Project"}, {"formula": "Ca2Si", "space_group": "Pnma", "share_of_atoms": 0.068, "formation_energy_eV_per_atom": -0.555, "structure_is_from": "the Materials Project"}], "energy_above_that_mixture_meV_per_atom": 75}, "structure": {"cell": {"a": 4.08, "c": 22.852}, "sites": [["Ca", "3a", 0, 0, 0], ["Ca", "3a", 0, 0, 0.173], ["Rh", "3a", 0, 0, 0.4196], ["Si", "3a", 0, 0, 0.7533]], "relaxed_in": "r²SCAN+rVV10", "before_relaxation": {"source": "a calculated one from the Alexandria database", "space_group": "R3m", "cell": {"a": 4.101, "c": 22.861}, "sites": [["Ca", "3a", 0, 0, 0], ["Ca", "3a", 0, 0, 0.1749], ["Rh", "3a", 0, 0, 0.4204], ["Si", "3a", 0, 0, 0.7543]]}}, "notes_on_the_results": {"notes": ["The strongest bonds, judged by their lengths, form layers, and the shortest contact between those is Ca–Ca at 4.36 Å.", "No lower state came from starting with parallel or opposed spins."]}, "run_times": {"relaxation_and_ground_state": ["The learned potential PET-MAD, first guess at the structure, which DFT may not use (4 atoms): 13 s on 4 vCPUs (AMD EPYC).", "r²SCAN+rVV10 single point, 6 runs: from 7 s (4 atoms, 392 k-points, light settings) to 12 s (8 atoms, 169 k-points, spin-polarised, light settings) on 4 vCPUs, summing to 58 s.", "r²SCAN+rVV10 single point, 2 runs (8 atoms, 196 k-points, spin-polarised, light settings): 10 to 11 s each on 16 vCPUs (AMD EPYC).", "r²SCAN+rVV10 relaxation (4 atoms, 392 k-points, 6 steps): 18 s on 4 vCPUs (AMD EPYC).", "r²SCAN+rVV10 relaxation (4 atoms, 2,048 k-points, 5 steps): 17 s on 16 vCPUs (AMD EPYC).", "r²SCAN+rVV10 single point with band energies (4 atoms, 400 k-points, bands at 213 k-points): 18 s on 4 vCPUs (Intel Xeon).", "Together these used 17 vCPU-minutes."]}}